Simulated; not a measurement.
{"material": "In(101) on TaC(001) (rock salt structure)", "family": "metal films on conducting carbides and nitrides", "design": {"metal": "In(101)", "substrate": "TaC(001)"}, "interface": "In(101) on TaC(001) (rock salt structure)", "metal_structure": "body-centred tetragonal", "model": "A clean film on a clean face, at 0 K. It is strained to a common cell with at least six of its atoms to a layer, and never to a smaller one or a multiple of that, even where the two lattices match, so it usually meets the face at many different sites. The work of adhesion is the work to part them, or twice the metal's surface energy if that is less. The contact angle follows from it by the Young–Dupré equation.", "method": "r²SCAN+rVV10 with PAW at 450 eV, in the DFT code. The learned potential PET-MAD searched for the face's reconstruction and the film's placing, and DFT relaxed the lowest that it found, with the ceramic's lower half held and the film's outer layers rigid. There is no dipole correction. Each material's crystal and surface energy, and an insulator's band edges, were calculated once beforehand, and aren't among this design's timed runs.", "check_against_measurements": {"summary": "The work of adhesion was compared with published wetting, mostly read at second hand (Samsonov 1980, Xiao 1996, Nicholas 1998, Frage 2002, and others). Nearly all is of liquid drops, whose works were divided by 0.78, the median ratio of the liquids' measured tensions to the calculated surface energies. Only six pairs on these crystals were scored, too few for a verdict. Changes between Ag, Cu, Co and Ni on TiN were 0.89 J/m² off, against 1.68 for predicting none. The one change of substrate was 2.7 J/m² off, against a single doubtful angle for Co on ZrN, so the least change is supported only for a change of metal. On TiN and TiC, Ag, Cu, Co and Sn came out 0.5 to 1.2 J/m² too high. Pairs that reacted in the laboratory or were disputed were left out, though some are allowed here, such as Co on TiC. The angle was not scored, and the height is unchecked. Those six are all on the rock salt structure. Two that were found later, Cu on Mo₂C and Ag on Ti₂SnC, were missed by 0.1 and 0.2 J/m². The second was calculated to wet fully, so its value is just twice silver's surface energy. The other structures are unchecked, as are films of Sb, Bi and compounds.", "properties": {"work of adhesion": {"bar": "missed, with an error in a change of 1.30 J/m² where at most 0.45 was allowed, on 4 independent changes where 8 were needed", "least_change_taken_as_resolved": "1.5 J/m²"}}}, "work_of_adhesion_J_per_m2": 1.03, "work_to_part_J_per_m2": 1.2, "work_to_part_before_sides_relax_J_per_m2": 1.37, "work_to_part_by_PET_MAD_J_per_m2": 0.68, "given_back_as_sides_relax_J_per_m2": {"film": 0.03, "ceramic": 0.13}, "contact_angle_degrees": 0, "metal_surface_energy_J_per_m2": 0.52, "ceramic_surface_energy_mean_of_both_faces_J_per_m2": 2.14, "first_layer_above_highest_ceramic_atom_angstrom": 2.73, "first_layer_to_nearest_ceramic_atom": {"In–C": {"least_angstrom": 2.5, "mean_angstrom": 3.0, "film_atoms": 12, "film_atoms_near_the_least": 4, "near_means_within_angstrom": 0.35}, "In–Ta": {"least_angstrom": 3.1, "mean_angstrom": 3.17, "film_atoms": 12, "film_atoms_near_the_least": 12, "near_means_within_angstrom": 0.35}}, "in_the_top_angstrom_of_a_cell_of_the_bare_face": "1 C and 1 Ta", "area_angstrom2": 109.1, "film_principal_strains": [-0.0085, -0.0345], "angle_as_laid_between_film_shortest_in_plane_bond_and_face_shortest_repeat_degrees": 41.6, "k_mesh": [3, 3, 1], "structure_relaxed_by_PET_MAD": {"cell_angstrom": [[3.15, 9.449, 0.0], [-9.449, 6.299, 0.0], [0.0, 0.0, 28.812]], "elements": ["C", "C", "C", "C", "C", "C", "C", "C", "C", "C", "C", "Ta", "Ta", "Ta", "Ta", "Ta", "Ta", "Ta", "Ta", "Ta", "Ta", "Ta", "C", "C", "C", "C", "C", "C", "C", "C", "C", "C", "C", "Ta", "Ta", "Ta", "Ta", "Ta", "Ta", "Ta", "Ta", "Ta", "Ta", "Ta", "C", "C", "C", "C", "C", "C", "C", "C", "C", "C", "C", "Ta", "Ta", "Ta", "Ta", "Ta", "Ta", "Ta", "Ta", "Ta", "Ta", "Ta", "C", "C", "C", "C", "C", "C", "C", "C", "C", "C", "C", "Ta", "Ta", "Ta", "Ta", "Ta", "Ta", "Ta", "Ta", "Ta", "Ta", "Ta", "In", "In", "In", "In", "In", "In", "In", "In", "In", "In", "In", "In", "In", "In", "In", "In", "In", "In", "In", "In", "In", "In", "In", "In", "In", "In", "In", "In", "In", "In", "In", "In", "In", "In", "In", "In", "In", "In", "In", "In", "In", "In", "In", "In", "In", "In", "In", "In"], "positions_angstrom": [[-4.726, 7.873, 5.5], [-4.726, 11.023, 5.5], [-4.726, 14.172, 5.5], [-1.576, 4.724, 5.5], [-1.576, 7.873, 5.5], [-1.576, 11.023, 5.5], [-4.726, 4.724, 5.5], [-7.875, 7.873, 5.5], [1.574, 4.724, 5.5], [1.574, 7.873, 5.5], [-1.576, 1.574, 5.5], [-6.3, 6.298, 5.703], [-6.3, 9.448, 5.703], [-6.3, 12.598, 5.703], [-3.15, 3.149, 5.703], [-3.15, 6.298, 5.703], [-3.15, 9.448, 5.703], [-3.15, 12.598, 5.703], [3.149, 9.448, 5.703], [-0.001, 3.149, 5.703], [-0.001, 6.298, 5.703], [-0.001, 9.448, 5.703], [-6.299, 6.299, 7.799], [-6.299, 9.449, 7.799], [-6.299, 12.599, 7.799], [-3.15, 3.15, 7.799], [-3.15, 6.299, 7.799], [-3.15, 9.449, 7.799], [-3.15, 12.599, 7.799], [0.0, 0.0, 7.799], [0.0, 3.15, 7.799], [0.0, 6.299, 7.799], [0.0, 9.449, 7.799], [-4.724, 7.874, 7.799], [-4.724, 11.024, 7.799], [-4.724, 14.173, 7.799], [-1.575, 4.724, 7.799], [-1.575, 7.874, 7.799], [-1.575, 11.024, 7.799], [-4.724, 4.724, 7.799], [-7.874, 7.874, 7.799], [1.575, 4.724, 7.799], [1.575, 7.874, 7.799], [-1.575, 1.575, 7.799], [-4.728, 7.873, 10.052], [-4.723, 11.024, 10.055], [-4.728, 14.175, 10.057], [-1.57, 4.728, 10.054], [-1.575, 7.881, 10.054], [-1.575, 11.026, 10.055], [-4.72, 4.721, 10.053], [-7.871, 7.875, 10.047], [1.574, 4.726, 10.051], [1.578, 7.875, 10.058], [-1.574, 1.577, 10.054], [-6.299, 6.293, 9.988], [-6.297, 9.451, 9.989], [-6.29, 12.597, 9.994], [-3.14, 3.151, 10.01], [-3.151, 6.303, 9.991], [-3.156, 9.45, 10.008], [-3.153, 12.603, 10.009], [-0.005, 0.007, 9.993], [-0.002, 3.146, 9.99], [0.0, 6.308, 9.989], [0.005, 9.455, 10.008], [-6.311, 6.295, 12.298], [-6.304, 9.446, 12.311], [-6.301, 12.604, 12.334], [-3.141, 3.16, 12.324], [-3.147, 6.304, 12.303], [-3.154, 9.448, 12.318], [-3.15, 12.605, 12.33], [3.149, 9.445, 12.32], [0.009, 3.158, 12.311], [0.01, 6.308, 12.303], [0.004, 9.45, 12.328], [-4.744, 7.854, 12.157], [-4.75, 11.022, 12.165], [-4.731, 14.191, 12.171], [-1.555, 4.75, 12.156], [-1.581, 7.852, 12.158], [-1.573, 11.03, 12.155], [-4.717, 4.753, 12.16], [-7.876, 7.87, 12.155], [1.574, 4.728, 12.155], [1.578, 7.862, 12.165], [-1.546, 1.585, 12.166], [-2.913, 12.382, 14.796], [-3.464, 9.24, 14.771], [-1.581, 15.459, 15.052], [-4.829, 14.649, 15.264], [-6.002, 11.442, 15.018], [-6.692, 8.375, 14.944], [-6.698, 16.978, 15.02], [-7.907, 13.721, 15.348], [-9.158, 10.591, 15.029], [-9.219, 19.125, 14.8], [-9.761, 15.987, 14.779], [-11.101, 12.921, 15.124], [-2.673, 10.184, 17.737], [-3.643, 7.048, 17.833], [-1.622, 13.297, 17.84], [-4.758, 12.541, 17.867], [-5.794, 9.427, 17.761], [-3.601, 15.76, 17.828], [-6.803, 15.008, 17.928], [-7.928, 11.762, 17.93], [-5.789, 18.121, 17.814], [-8.978, 17.291, 17.754], [-9.992, 14.172, 17.895], [-11.088, 10.944, 17.899], [-1.35, 11.346, 20.613], [-2.4, 8.197, 20.613], [-0.3, 14.496, 20.613], [-3.45, 13.709, 20.613], [-4.5, 10.559, 20.613], [-5.55, 7.41, 20.613], [-5.55, 16.071, 20.613], [-6.6, 12.921, 20.613], [-7.65, 9.772, 20.613], [-7.65, 18.433, 20.613], [-8.7, 15.284, 20.613], [-9.749, 12.134, 20.613], [-3.236, 11.744, 23.312], [-4.286, 8.594, 23.312], [-2.186, 14.894, 23.312], [-5.336, 14.106, 23.312], [-6.386, 10.957, 23.312], [-4.286, 17.256, 23.312], [-7.436, 16.468, 23.312], [-8.486, 13.319, 23.312], [-9.535, 10.169, 23.312], [-9.535, 18.831, 23.312], [-10.585, 15.681, 23.312], [-11.635, 12.531, 23.312]]}, "structure_relaxed_by_DFT": {"cell_angstrom": [[3.15, 9.449, 0.0], [-9.449, 6.299, 0.0], [0.0, 0.0, 28.812]], "elements": ["C", "C", "C", "C", "C", "C", "C", "C", "C", "C", "C", "Ta", "Ta", "Ta", "Ta", "Ta", "Ta", "Ta", "Ta", "Ta", "Ta", "Ta", "C", "C", "C", "C", "C", "C", "C", "C", "C", "C", "C", "Ta", "Ta", "Ta", "Ta", "Ta", "Ta", "Ta", "Ta", "Ta", "Ta", "Ta", "C", "C", "C", "C", "C", "C", "C", "C", "C", "C", "C", "Ta", "Ta", "Ta", "Ta", "Ta", "Ta", "Ta", "Ta", "Ta", "Ta", "Ta", "C", "C", "C", "C", "C", "C", "C", "C", "C", "C", "C", "Ta", "Ta", "Ta", "Ta", "Ta", "Ta", "Ta", "Ta", "Ta", "Ta", "Ta", "In", "In", "In", "In", "In", "In", "In", "In", "In", "In", "In", "In", "In", "In", "In", "In", "In", "In", "In", "In", "In", "In", "In", "In", "In", "In", "In", "In", "In", "In", "In", "In", "In", "In", "In", "In", "In", "In", "In", "In", "In", "In", "In", "In", "In", "In", "In", "In"], "positions_angstrom": [[-4.726, 7.873, 5.5], [-4.726, 11.023, 5.5], [-4.726, 14.172, 5.5], [-1.576, 4.724, 5.5], [-1.576, 7.873, 5.5], [-1.576, 11.023, 5.5], [-4.726, 4.724, 5.5], [-7.875, 7.873, 5.5], [1.574, 4.724, 5.5], [1.574, 7.873, 5.5], [-1.576, 1.574, 5.5], [-6.3, 6.298, 5.703], [-6.3, 9.448, 5.703], [-6.3, 12.598, 5.703], [-3.15, 3.149, 5.703], [-3.15, 6.298, 5.703], [-3.15, 9.448, 5.703], [-3.15, 12.598, 5.703], [3.149, 9.448, 5.703], [-0.001, 3.149, 5.703], [-0.001, 6.298, 5.703], [-0.001, 9.448, 5.703], [-6.299, 6.299, 7.799], [-6.299, 9.449, 7.799], [-6.299, 12.599, 7.799], [-3.15, 3.15, 7.799], [-3.15, 6.299, 7.799], [-3.15, 9.449, 7.799], [-3.15, 12.599, 7.799], [0.0, 0.0, 7.799], [0.0, 3.15, 7.799], [0.0, 6.299, 7.799], [0.0, 9.449, 7.799], [-4.724, 7.874, 7.799], [-4.724, 11.024, 7.799], [-4.724, 14.173, 7.799], [-1.575, 4.724, 7.799], [-1.575, 7.874, 7.799], [-1.575, 11.024, 7.799], [-4.724, 4.724, 7.799], [-7.874, 7.874, 7.799], [1.575, 4.724, 7.799], [1.575, 7.874, 7.799], [-1.575, 1.575, 7.799], [-4.724, 7.877, 10.051], [-4.728, 11.023, 10.048], [-4.724, 14.175, 10.042], [-1.568, 4.728, 10.052], [-1.579, 7.874, 10.048], [-1.571, 11.026, 10.047], [-4.727, 4.726, 10.046], [-7.873, 7.872, 10.042], [1.571, 4.728, 10.05], [1.577, 7.875, 10.047], [-1.577, 1.576, 10.042], [-6.3, 6.298, 9.975], [-6.301, 9.447, 9.982], [-6.292, 12.598, 9.967], [-3.15, 3.155, 9.985], [-3.154, 6.299, 9.978], [-3.148, 9.456, 9.992], [-3.146, 12.594, 9.981], [-0.005, 0.003, 9.969], [-0.0, 3.142, 9.975], [0.003, 6.311, 9.968], [-0.004, 9.454, 9.98], [-6.311, 6.293, 12.247], [-6.302, 9.451, 12.259], [-6.3, 12.603, 12.269], [-3.147, 3.158, 12.278], [-3.149, 6.305, 12.25], [-3.146, 9.454, 12.274], [-3.153, 12.603, 12.285], [3.145, 9.441, 12.254], [0.002, 3.151, 12.245], [0.007, 6.31, 12.255], [0.006, 9.451, 12.285], [-4.747, 7.861, 12.167], [-4.764, 11.028, 12.165], [-4.732, 14.192, 12.158], [-1.552, 4.737, 12.159], [-1.578, 7.844, 12.16], [-1.564, 11.036, 12.163], [-4.714, 4.759, 12.162], [-7.876, 7.87, 12.158], [1.56, 4.72, 12.159], [1.581, 7.861, 12.158], [-1.537, 1.582, 12.161], [-2.778, 12.448, 14.805], [-3.411, 9.312, 14.757], [-1.627, 15.522, 15.05], [-4.854, 14.684, 15.236], [-5.88, 11.549, 15.08], [-6.672, 8.516, 14.94], [-6.633, 17.126, 15.021], [-7.944, 13.785, 15.297], [-9.048, 10.751, 15.143], [-9.064, 19.297, 14.881], [-9.703, 16.16, 14.796], [-11.115, 13.018, 15.142], [-2.695, 10.027, 17.783], [-3.677, 6.91, 17.857], [-1.646, 13.142, 17.852], [-4.757, 12.388, 17.905], [-5.811, 9.272, 17.828], [-3.638, 15.599, 17.864], [-6.829, 14.823, 17.951], [-7.935, 11.618, 17.96], [-5.824, 17.943, 17.884], [-9.002, 17.141, 17.817], [-10.002, 14.032, 17.92], [-11.111, 10.812, 17.912], [-1.342, 11.324, 20.612], [-2.392, 8.174, 20.612], [-0.292, 14.473, 20.612], [-3.441, 13.686, 20.612], [-4.491, 10.536, 20.612], [-5.541, 7.387, 20.612], [-5.541, 16.048, 20.612], [-6.591, 12.898, 20.612], [-7.641, 9.749, 20.612], [-7.641, 18.41, 20.612], [-8.691, 15.261, 20.612], [-9.741, 12.111, 20.612], [-3.228, 11.721, 23.311], [-4.277, 8.571, 23.311], [-2.178, 14.871, 23.311], [-5.327, 14.083, 23.311], [-6.377, 10.934, 23.311], [-4.277, 17.233, 23.311], [-7.427, 16.446, 23.311], [-8.477, 13.296, 23.311], [-9.527, 10.146, 23.311], [-9.527, 18.808, 23.311], [-10.577, 15.658, 23.311], [-11.626, 12.508, 23.311]]}, "work_of_adhesion_is_capped": "The calculated work to part is larger than the metal's own work of cohesion, so the work of adhesion is the latter. The work to part is the interface's, and a margin of under about 0.1 J/m² doesn't settle which would break first.", "run_times": ["search of a film's placings with PET-MAD (136 atoms): 72 s on 16 vCPUs (AMD EPYC).", "r²SCAN+rVV10 relaxation of a slab, 5 runs (48 to 136 atoms): 25 to 780 s each on 16 vCPUs (AMD EPYC, Intel Xeon)."]}